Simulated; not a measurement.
{"formula": "BaZn2Sb2", "space_group": "Pnma", "property": "Seebeck coefficient against doping and temperature", "of": {"carriers": "holes"}, "method": {"name": "Boltzmann equation at a constant relaxation time, on r²SCAN's bands with spin–orbit coupling and without rVV10", "program": "The DFT code and BoltzTraP2 26.3.1", "known_error": "In our tests on six undoped semimetals at 300 K, it had the wrong sign in four, and missed the measured coefficients by 9 to 177 μV/K. In later tests with the DFT code on ScAs and WSi₂, whose bands overlap by over 1 eV, it had the right signs, and missed their small coefficients by up to 7 μV/K. In our tests on 18 doped crystals with gaps under 1 eV in r²SCAN, it missed 76 measured coefficients by 24 μV/K in the median, and nine in ten by under 100. Our checks add no k-points between the lines that a note describes, so a value can occasionally be off by several times what they show, above all where many bands cross near an edge, as in a supercell."}, "notes": ["Each mass is that of one parabolic band with as many holes and the same conductivity or Seebeck coefficient. Those are of the holes alone, and count the undoped crystal's own among them.", "The values without an axis are for grains of all orientations side by side.", "While one sign of carrier conducts, the coefficient depends on how the relaxation time changes with energy, and not on its length. The second set of values has scattering in proportion to the density of states, which in doped crystals missed measurements by more, nearly always falling short, and sometimes had the wrong sign. Among undoped semimetals it had the measured sign in CoSi, NbP, NbAs, TaAs and ScAs, but on r²SCAN's bands not in Fe₂VAl.", "The highest power factor is sought among the dopings of 10¹⁷ to 10²¹ per cm³ that give the coefficient the carriers' own sign, and leave the Fermi level within 0.5 eV of the overlap.", "Doping only moves the Fermi level in the static crystal's bands, which is crude at 10²¹ per cm³. Phonon drag and polarons are left out, and whether the crystal can be so doped or so heated isn't calculated."], "caution": "Some of these results are doubtful; see the notes after them.", "structure": {"cell": {"a": 10.523, "b": 4.495, "c": 11.578}, "sites": [["Ba", "4c", 0.2452, 0.25, 0.1775], ["Zn", "4c", 0.0516, 0.25, 0.8801], ["Zn", "4c", 0.0975, 0.25, 0.4513], ["Sb", "4c", 0.3501, 0.25, 0.4628], ["Sb", "4c", 0.476, 0.25, 0.8385]], "relaxed_in": "r²SCAN+rVV10", "starting_structure": "a calculated one from the Materials Project"}, "values": {"net_doping_per_cm3": [1e+18, 1e+19, 1e+20, 1e+21], "seebeck_coefficient_microvolt_per_K": {"300 K": [null, null, 71, 23], "600 K": [null, null, 89, 44], "900 K": [-56, -45, 56, 64]}, "seebeck_coefficient_with_scattering_by_density_of_states_microvolt_per_K": {"300 K": [null, null, 35, 5], "600 K": [-58, null, 27, 13], "900 K": [-56, -52, -4, 20]}, "seebeck_coefficient_by_axis_microvolt_per_K": {"a": {"300 K": [67, 89, 66, 18], "600 K": [89, 99, 114, 37], "900 K": [90, 97, 129, 53]}, "b": {"300 K": [null, null, null, null], "600 K": [-138, null, null, null], "900 K": [-138, -133, null, null]}, "c": {"300 K": [null, null, null, null], "600 K": [null, null, null, null], "900 K": [null, null, null, null]}}, "conductivity_over_relaxation_time_1e18_per_ohm_m_s": {"300 K": [2.1, null, null, null], "600 K": [4.5, 4.4, null, null], "900 K": [7.5, 7.4, 7.7, null]}, "conductivity_over_relaxation_time_by_axis_1e18_per_ohm_m_s": {"a": {"300 K": [1.8, 2.0, 6.7, 43], "600 K": [3.2, 3.4, 6.7, 41], "900 K": [4.8, 5.0, 7.5, 39]}, "b": {"300 K": [3.6, null, null, null], "600 K": [8.0, 7.3, null, null], "900 K": [13, 13, null, null]}, "c": {"300 K": [null, null, null, null], "600 K": [null, null, null, null], "900 K": [null, null, null, null]}}, "undoped_seebeck_coefficient_microvolt_per_K": {"300 K": null, "600 K": null, "900 K": -57}, "undoped_seebeck_coefficient_with_scattering_by_density_of_states_microvolt_per_K": {"300 K": null, "600 K": -59, "900 K": -57}, "undoped_seebeck_coefficient_by_axis_microvolt_per_K": {"a": {"300 K": 64, "600 K": 88, "900 K": 89}, "b": {"300 K": null, "600 K": -138, "900 K": -139}, "c": {"300 K": null, "600 K": null, "900 K": null}}, "undoped_conductivity_over_relaxation_time_1e18_per_ohm_m_s": {"300 K": 2.2, "600 K": 4.5, "900 K": 7.5}, "undoped_conductivity_over_relaxation_time_by_axis_1e18_per_ohm_m_s": {"a": {"300 K": 1.8, "600 K": 3.1, "900 K": 4.8}, "b": {"300 K": 3.6, "600 K": 8.0, "900 K": 13}, "c": {"300 K": null, "600 K": null, "900 K": null}}, "undoped_carriers_of_each_sign_per_cm3": {"300 K": 1.3e+19, "600 K": 3.1e+19, "900 K": 5.6e+19}, "fermi_level_below_the_valence_band_top_eV": {"300 K": [0.0, 0.01, 0.11, 0.46], "600 K": [0.0, 0.01, 0.09, 0.46], "900 K": [-0.01, 0.0, 0.08, 0.44]}, "conductivity_mass_in_electron_masses": {"300 K": [0.44, null, null, null], "600 K": [0.54, 0.55, null, null], "900 K": [0.59, 0.6, 0.62, null]}, "seebeck_mass_in_electron_masses": {"300 K": [null, null, 0.56, null], "600 K": [null, null, 0.62, 0.74], "900 K": [0.64, 0.64, 0.67, 0.73]}, "highest_power_factor_over_relaxation_time_1e10_W_per_m_K2_s": {"300 K": null, "600 K": null, "900 K": null}, "doping_at_that_power_factor_per_cm3": {"300 K": null, "600 K": null, "900 K": null}, "seebeck_coefficient_at_that_power_factor_microvolt_per_K": {"300 K": null, "600 K": null, "900 K": null}, "with_a_coefficient_of_at_least_100_microvolt_per_K": {"highest_power_factor_over_relaxation_time_1e10_W_per_m_K2_s": {"600 K": null, "900 K": null}, "doping_at_that_power_factor_per_cm3": {"600 K": null, "900 K": null}, "seebeck_coefficient_at_that_power_factor_microvolt_per_K": {"600 K": null, "900 K": null}}, "overlap_of_these_bands_eV": 0.02}, "ground_state": {"method": "r²SCAN+rVV10", "program": "dft", "energy_above_hull_meV_per_atom": 0, "magnetic_order": "none"}, "notes_on_the_results": {"notes": ["The undoped crystal's own electrons and holes change the coefficient by 10 μV/K or more up to 10¹⁹ per cm³ at 300 K, up to 10²⁰ at 600 K and up to 10²⁰ at 900 K, and the second set's often at heavier doping and lower temperature too. Those values, of which some even have their sign reversed, hang on the overlap, and on giving electrons and holes the same relaxation time. r²SCAN can close a real gap. HSE06 gives these bands a gap of 0.04 eV.", "The bands have an overlap of 0.02 eV, against a gap of 0.08 eV without spin–orbit coupling. A narrow gap or an overlap can change much with the method, and these results with it.", "Within 0.3 eV of their top, the valence bands have maxima at a point near k = (0, 0.04, 0.06) (one valley) and at Γ (one valley, 0.16 eV lower). Here k is in the reciprocal axes of the conventional cell. Valleys with a barrier of under 15 meV between them count as one. Where two bands cross, the interpolation can make the crossing look like a valley.", "The sums count the calculated bands' states within 1.2 eV of the band edges, with BoltzTraP2's limit on the Fermi function's argument (fd._FD_XMAX) set to 60. For the second set, our script finds the mean squared velocity at each energy in bins of 0.005 meV, on up to eight randomly shifted k-meshes.", "BoltzTraP2 interpolated the bands from 756 k-points that symmetry leaves distinct, and misses further points near the edges by about 1 meV. The crystal's lattice planes lie up to 11.6 Å apart, so each k-point near a band edge was put on a line of 16 across the zone, at right angles to those planes. As a check, the sums were repeated with lines of half as many, and with a Fourier series that is smoother from one line to the next, and on a coarser mesh of the interpolated bands, each time with other random shifts. That changes the given tables of Seebeck coefficients and conductivities by 5% or less, with a coefficient's size taken as at least 86 μV/K and at most 500. Any that it changes by over 5%, or doesn't give, is null, as is an axis's coefficient wherever its conductivity is. So is any mass or power factor that rests on one, or itself changes by over 10%, or whose best doping isn't settled.", "The undoped values hang on the overlap, and the coefficient above all on the assumption that electrons and holes have the same relaxation time.", "The remaining notes are on the crystal's structure and ground state.", "Learned potentials relaxed some other structures of this formula and put them higher, and DFT didn't calculate them, so one may still be lower.", "In r²SCAN+rVV10, a gap as narrow as this crystal's is often half the real one, or less."]}, "run_times": {"this_property": ["r²SCAN single point (20 atoms, 20 k-points): 18 s on 4 vCPUs (AMD EPYC).", "r²SCAN single point (20 atoms, 192 k-points): 21 s on 16 vCPUs (AMD EPYC).", "r²SCAN single point with band energies, 3 runs (20 atoms, 84 k-points): from 15 s (bands at 4 k-points) to 38 s (bands at 102 k-points) on 16 vCPUs (AMD EPYC), summing to 69 s.", "r²SCAN+SOC single point with band energies, 4 runs (20 atoms, 96 k-points): from 66 s (bands at 24 k-points) to 2.5 min (bands at 130 k-points) on 16 vCPUs (AMD EPYC), summing to 7.8 min.", "r²SCAN+SOC single point with band energies, 3 runs (20 atoms, 96 k-points): from 3.3 min (bands at 152 k-points) to 4.6 min (bands at 153 k-points) on 16 vCPUs (Intel Xeon), summing to 11 min.", "BoltzTraP2, band interpolation and Boltzmann transport, 4 runs (20 atoms, 13 bands): from 16 s to 33 s (both of those: 756 irreducible k-points) on 4 vCPUs (AMD EPYC), summing to 88 s.", "BoltzTraP2, band interpolation and search for valleys (20 atoms, 13 bands, 304 irreducible k-points): 5 s on 4 vCPUs (AMD EPYC).", "Together these used 5.7 vCPU-hours."]}}